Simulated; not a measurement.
{"formula": "Zn2SnGeN4", "space_group": "I-4", "property": "piezoelectric response", "method": {"name": "r²SCAN, from the Berry phases and stresses of strained cells, the Born charges and the vibrations at Γ, at 0 K", "program": "dft", "known_error": "In our tests of r²SCAN on three crystals like wurtzite, d₃₃ was 2 to 20% from the measured one, and a soft crystal's coefficients, or those whose electrons' and atoms' parts largely cancel, can be much further off."}, "notes": ["The coefficients are the independent ones of one domain, in Voigt's notation, with x along a and y in the plane of a and b. e is for a held strain, and d for a free crystal.", "The values leave out spin–orbit coupling.", "The remaining notes are on the crystal's structure and ground state.", "The gap in r²SCAN is typically 20 to 30% too narrow, by our tests."], "structure": {"cell": {"a": 4.647, "c": 9.166}, "sites": [["Zn", "2a", 0, 0, 0], ["Zn", "2c", 0, 0.5, 0.25], ["Sn", "2b", 0, 0, 0.5], ["Ge", "2d", 0, 0.5, 0.75], ["N", "8g", 0.2306, 0.2647, 0.8673]], "relaxed_in": "r²SCAN", "starting_structure": "a calculated one from the Open Quantum Materials Database"}, "values": {"largest_longitudinal_e_C_per_m2": 0.55, "largest_longitudinal_d_pC_per_N": 2.3, "largest_shear_d_pC_per_N": 4.1, "size_of_hydrostatic_d_pC_per_N": 0.0, "largest_longitudinal_g_mV_m_per_N": 22.7, "largest_thickness_coupling_k2_percent": 0.9, "largest_shear_thickness_coupling_k2_percent": 2.0, "largest_clamped_film_e31f_C_per_m2": 0.5, "largest_harvesting_figure_GPa": 2.5, "e_C_per_m2": {"e14": -0.49, "e15": -0.07, "e31": -0.07, "e36": -0.43}, "d_pC_per_N": {"d14": -4.0, "d15": -0.5, "d31": -0.8, "d36": -3.7}, "elastic_constants_GPa": {"C11": 229, "C12": 132, "C13": 138, "C33": 239, "C44": 122, "C66": 117, "C16": -1.2}}, "ground_state": {"method": "r²SCAN", "program": "dft", "energy_above_hull_meV_per_atom": 15, "magnetic_order": "none"}, "notes_on_the_results": {"notes": ["The longitudinal e is largest in size along (x, y, z) = (0.62, 0.53, 0.58), at −0.55 C/m². Of that, +0.98 comes from the electrons with the atoms held, and −1.53 from the atoms' shifts.", "A plate's most nearly longitudinal thickness vibration has a coupling k² of up to 0.9%, with the plate's normal along (x, y, z) = (0.64, 0.53, 0.56). Along it, the static permittivity with the cell held is 11.3, and the stiffness against stretching is 327 GPa. A shear thickness vibration's k² is up to 2.0%, with the normal along (x, y, z) = (0.75, 0.66, 0.00). Its motion is along (x, y, z) = (0.00, 0.00, 1.00), with an e of 0.50 C/m² in size and a stiffness at zero field of 122 GPa. The static permittivity along that normal is 11.2.", "In a film that its substrate holds in the plane, the transverse coefficient e₃₁,f, which is the charge on its faces for a stretch in the plane, is up to 0.50 C/m² in size, with the film's normal along (x, y, z) = (0.05, 1.00, 0.06). With that normal, e₃₁,f is −0.50 C/m² for a stretch along (x, y, z) = (0.71, −0.08, 0.70), against +0.49 for one across that. Of the −0.50, +0.84 comes from the electrons with the atoms held, and −1.34 from the atoms' shifts, to which the vibration at 549 cm⁻¹ (87% N, by kinetic energy) gives −0.69. The harvesting figure e₃₁,f²/ε is up to 2.5 GPa, with the normal along (x, y, z) = (0.05, 1.00, 0.06), where the film's relative permittivity is 11.2.", "In size, the largest longitudinal d is 2.3 pC/N, along (x, y, z) = (0.64, 0.51, 0.58). The largest voltage coefficient g of a plate with electrodes on its faces, which is d over the free crystal's permittivity, both along its normal, is 22.7 mV m/N, along (x, y, z) = (0.64, 0.51, 0.58). The largest shear coefficient of any cut is 4.1 pC/N in size, with the field along (x, y, z) = (0.07, 1.00, 0.00), and the shear in the plane normal to the field. The crystal isn't polar, so an equal pressure on all sides gives no polarisation."]}, "run_times": {"this_property": ["r²SCAN DFPT Γ-point phonons, permittivity and Born charges with their ground state (8 atoms, 245 k-points, further k-points of its own for the field's response): 46 s on 16 vCPUs (AMD EPYC).", "r²SCAN single point with Berry-phase polarisation, 5 runs (8 atoms, 7×7×7 k-mesh): 22 to 52 s each on 4 vCPUs (AMD EPYC), summing to 3.1 min.", "Together these used 25 vCPU-minutes."]}}